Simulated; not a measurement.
{"formula": "Nb2Ga3", "space_group": "Fdd2", "property": "Bader charges", "method": {"name": "r²SCAN, with Bader's analysis of the density", "program": "our DFT code", "known_error": "In our tests on over 100 crystals, our DFT code's and VASP's mean charges of an element differed by 0.01 e in the median, and by about 0.3 e at most, in perchlorates, where our DFT code's match a calculation with all the electrons."}, "notes": ["A Bader charge is not an oxidation state: in a salt it's usually smaller, and in an alloy it also counts how the atoms share the space.", "Our own script averages the atoms' charges, and gives any maximum of the density on a bond between two like atoms of a non-metal or metalloid to those atoms.", "Electrons between the atoms, as in an electride, count as an atom's unless the density has a maximum there."], "structure": {"cell": {"a": 9.064, "b": 13.188, "c": 5.337}, "sites": [["Nb", "16b", 0.0648, 0.1964, 0], ["Ga", "8a", 0, 0, 0.1196], ["Ga", "16b", 0.0662, 0.1144, 0.5166]], "relaxed_in": "r²SCAN", "starting_structure": "a calculated one from the Alexandria database"}, "values": {"mean_charges_e": {"Nb": 0.79, "Ga": -0.53}, "mean_basin_volumes_Å3": {"Nb": 15.9, "Ga": 16.0}}, "ground_state": {"method": "r²SCAN", "program": "our DFT code", "energy_above_hull_meV_per_atom": 40, "magnetic_order": "none"}, "run_times": {"this_property": ["Our DFT code, r²SCAN single point with Bader charges (10 atoms, 576 k-points): 47 s on 4 vCPUs (AMD EPYC)."]}}